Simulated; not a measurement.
{"formula": "Al5P3S3", "space_group": "Pmm2", "property": "refractive index and optical absorption", "method": {"name": "r²SCAN by independent particles, moved to HSE06's gap, without excitons, local fields, phonons or spin–orbit coupling", "program": "dft", "known_error": "In our tests on 54 crystals with direct gaps over 1.2 eV, it missed the refractive index measured below the gap by 3% on average, while Abbe numbers were about a quarter too high, and absorption near the edge was often only half the measured."}, "notes": ["The onsets share the error of HSE06's gap. In our tests on 150 semiconductors to which it gave 1 to 4 eV, HSE06 missed the measured gap by 0.3 eV on average, and was up to about 1 eV too narrow in ionic ones.", "The remaining notes are on the crystal's structure and ground state.", "The gap in r²SCAN is typically 20 to 30% too narrow, by our tests."], "values": {"refractive_index_at_long_wavelengths": 2.41, "electronic_permittivity": 5.79, "refractive_index_at_589_nm": 2.52, "refractive_index_at_589_nm_by_polarisation": {"along a": 2.52, "along b": 2.52, "along c": 2.53}, "birefringence_at_long_wavelengths": 0.009, "birefringence_at_589_nm": 0.011, "abbe_number": null, "onset_of_direct_absorption_at_1_per_μm_eV": 3.97, "onset_above_band_gap_eV": 1.46, "onset_of_direct_absorption_at_10_per_μm_eV": 4.41, "direct_absorption_at_589_nm_per_μm": 0, "efficiency_of_an_ideal_solar_cell_0.5_μm_thick_by_direct_absorption_percent": 0.4}, "structure": {"cell": {"a": 3.793, "b": 11.369, "c": 5.44}, "sites": [["Al", "1a", 0, 0, 0], ["Al", "2g", 0, 0.3432, 0.0155], ["Al", "2h", 0.5, 0.171, 0.5041], ["P", "1c", 0.5, 0, 0.2571], ["P", "2g", 0, 0.1739, 0.7588], ["S", "1b", 0, 0.5, 0.7837], ["S", "2h", 0.5, 0.336, 0.2645]], "relaxed_in": "r²SCAN", "starting_structure": "a calculated one from the Alexandria database"}, "ground_state": {"method": "r²SCAN", "program": "dft", "energy_above_hull_meV_per_atom": 11, "magnetic_order": "none"}, "notes_on_the_results": {"notes": ["Every transition is moved up by 0.52 eV, which makes the least direct gap 2.52 eV, as in HSE06. That is also its band gap, to within 0.02 eV.", "The transition across r²SCAN's least direct gap, at Γ, is forbidden or nearly so: its Kane energy 2|p|²/m is under 0.01 eV. The first transition at that point whose mean Kane energy is 1 eV or more lies 1.66 eV higher.", "Direct absorption that is under 1 per μm, but can still matter in a thick piece, begins at the least direct gap of 2.52 eV.", "Some polarisation reaches 1 per μm at 3.88 eV, and at 4.13 eV all of them do, a spread of 0.24 eV. By axis, it is first reached at 3.88 eV along a, 3.96 eV along b and 4.13 eV along c.", "Up to 10 eV, the mean ε₂, smoothed, has a peak of 17 at 5.8 eV.", "The mean index rises by 0.0900 from 656 to 486 nm, for an Abbe number of 16.9, which doesn't count, since the crystal absorbs at or near those wavelengths.", "Sunlight (AM1.5G) offers 6.1 mA/cm² above the band gap of 2.51 eV, of which a film 500 nm thick on a mirror, with no reflection at its front, absorbs 0.2. With only the radiative loss of a perfect absorber with that gap, a film's efficiency would be 0.4%."]}, "run_times": {"this_property": ["HSE06 single point with band energies (11 atoms, 36 k-points, bands at 5 k-points): 14 s on 16 vCPUs (AMD EPYC).", "r²SCAN single point with independent-particle optics, 2 runs (11 atoms, 72 k-points): 11 s (1 k-point for the optics, 19 empty bands) and 72 s (45 empty bands) on 4 vCPUs (AMD EPYC).", "Together these used 9.3 vCPU-minutes."]}}